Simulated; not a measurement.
{"formula": "CrMoO4", "space_group": "Cmm2", "property": "surface energy and band edges", "of": {"face": "(1 1 1)", "termination": "half a plane of Cr, with O at 0.16 Å and MoO at 0.80 Å beneath it as cut"}, "method": {"name": "r²SCAN on a slab, with HSE06 for the band edges that are marked so", "program": "dft", "known_error": "Magnets with a gap are untested, and on ten faces of other crystals ionisation energies were on average 0.8 eV too low in r²SCAN and 0.4 eV off in HSE06, and up to 1.7 and 1.1 too low."}, "notes": ["The slab was started in the crystal's magnetic order, and no other was tried at the face.", "The band edges are the crystal's own, and leave out the face's states in the gap.", "The moments are sizes, for each element's outermost atoms, however deep those lie. Each is within a sphere whose radius is about 0.4 of its atom's shortest bond, so a change in that bond at the face changes the value by that alone.", "The cut leaves half of one plane on each side, and a face that ends in a whole plane can have very different values.", "The cut breaks 11.6 Mo–O (1.90 to 1.97 Å) and 8.7 Cr–O (1.96 to 2.04 Å) bonds per nm², for the two new faces together.", "In r²SCAN+U (U = 1 eV on Cr and 2.7 eV on Mo) the crystal has a gap of 0.22 eV. Here it's relaxed and cut without the U, which our slabs keep only for closed shells, or for magnets with a clear gap. The slab's d or f electrons may still have settled in other orbitals than the crystal's, which isn't checked directly.", "The slab's atoms weren't shaken in DFT, so any distortion that orders the orbitals at the face may have been missed. In our tests with a U on six faces whose ions have a choice of orbitals, shaking lowered two surface energies, by 12 and 23%.", "The slab is bare and stoichiometric. A learned potential (PET-OMat) chose its cut and starting positions, from which r²SCAN relaxed it, with its middle held. A reconstruction may have been missed.", "The remaining notes are on the crystal's structure and ground state.", "r²SCAN can choose the wrong magnetic order, or give one to a crystal that really has none."], "caution": "Some of these results are doubtful; see the notes after them.", "structure": {"cell": {"a": 6.454, "b": 6.693, "c": 5.769}, "sites": [["Cr", "2a", 0, 0, 0], ["Cr", "2a", 0, 0, 0.497], ["Mo", "2b", 0, 0.5, 0.23], ["Mo", "2b", 0, 0.5, 0.7672], ["O", "4d", 0.2039, 0, 0.7496], ["O", "4d", 0.2053, 0, 0.2472], ["O", "4e", 0, 0.2835, 0.9985], ["O", "4e", 0, 0.3051, 0.4984]], "relaxed_in": "r²SCAN", "starting_structure": "a calculated one from the Materials Project", "slab": {"atoms": 120, "thickness_A": 18.1, "surface_cell": {"a": 7.41, "b": 9.3, "gamma": 88.7}}}, "values": {"surface_energy_J_per_m2": 1.46, "ionisation_energy_eV": 6.37, "electron_affinity_eV": 5.61, "ionisation_energy_hse06_eV": 6.92, "electron_affinity_hse06_eV": 5.19, "gap_at_face_eV": 0.11, "filled_surface_states_above_valence_top_eV": 0.65, "tensile_surface_stress_averaged_over_directions_N_per_m": -0.8, "outer_atoms_move_out_from_slab_middle_A": {"Cr": -0.81}, "moment_within_spheres_of_topmost_atoms_μB": {"Cr": 2.21}, "their_moment_within_spheres_in_the_crystal_μB": {"Cr": 2.33}}, "ground_state": {"method": "r²SCAN", "program": "dft", "energy_above_hull_meV_per_atom": 17, "magnetic_order": "antiferromagnetic"}, "notes_on_the_results": {"notes": ["Relaxing forms new Mo–O bonds of 1.69 Å in place of severed ones.", "It moves O atoms by up to 2.2 Å, so the values are of a face that has rearranged, and may no longer end as it was cut.", "The remaining notes are on the crystal's structure and ground state.", "The crystal's structure is within 0.1 Å of space group Cmmm.", "The crystal's relaxation began in space group Cmmm with 6 atoms in the primitive cell, and didn't keep that symmetry.", "The crystal lies 17 meV per atom above another structure of this formula, one from our own calculations in space group C2/m.", "The pattern of the opposed spins is in doubt, since the order that was lowest in rougher runs seems to lack a change of structure by which the ground state gained.", "Against the structure on which the magnetic orders were first compared, the lowest one's relaxation shifts atoms by up to 0.11 Å.", "Without a U, the gap in r²SCAN of a compound with moments on an open d shell can be several times too narrow."]}, "run_times": {"this_property": ["The learned potential PET-OMat, first guess at the structure, which DFT may not use (24 atoms): 9 s on 4 vCPUs (Intel Xeon).", "The learned potential PET-OMat, screening and relaxations of candidate slabs, 5 runs: from 8 s (at most 96 atoms) to 8.8 min (at most 96 atoms, 7 faces) on 16 vCPUs, summing to 24 min.", "r²SCAN relaxation in a fixed cell, 3 runs (spin-polarised, cell with vacuum): from 8.7 min (96 atoms, 24 k-points, 8 steps) to 19 min (96 atoms, 8 k-points, 14 steps) on 16 vCPUs, summing to 37 min.", "r²SCAN single point, 4 runs (spin-polarised): from 36 s (24 atoms, 168 k-points) to 7.7 min (96 atoms, 45 k-points, cell with vacuum) on 16 vCPUs (AMD EPYC), summing to 13 min.", "r²SCAN single point (24 atoms, 160 k-points, spin-polarised): 68 s on 4 vCPUs (AMD EPYC 9R45).", "r²SCAN relaxation in a fixed cell (144 atoms, 24 k-points, spin-polarised, cell with vacuum, 9 steps): 5.6 min on 32 vCPUs (AMD EPYC).", "r²SCAN relaxation in a fixed cell, 3 runs (spin-polarised, cell with vacuum): from 1.9 min (72 atoms, 9 k-points, 10 steps) to 38 min (192 atoms, 6 k-points, 13 steps) on 16 vCPUs, summing to 46 min.", "r²SCAN single point, 7 runs (spin-polarised, cell with vacuum): from 56 s (96 atoms, 8 k-points) to 22 min (192 atoms, 12 k-points) on 16 vCPUs, summing to 49 min.", "HSE06 single point with band energies (24 atoms, 32 k-points, bands at 3 k-points, spin-polarised): 2.3 min on 16 vCPUs (Intel Xeon).", "r²SCAN single point with band energies (24 atoms, 32 k-points, bands at 1 k-point, spin-polarised): 18 s on 4 vCPUs (Intel Xeon).", "r²SCAN single point with band energies, 3 runs (spin-polarised): from 14 s (24 atoms, 75 k-points, bands at 1 k-point) to 10 min (192 atoms, 12 k-points, bands at 14 k-points, cell with vacuum) on 16 vCPUs, summing to 18 min.", "HSE06 single point (96 atoms, 8 k-points, spin-polarised, cell with vacuum): 15 min on 32 vCPUs (Intel Xeon).", "HSE06 single point, 2 runs (spin-polarised, cell with vacuum): 11 min (72 atoms, 6 k-points) and 24 min (120 atoms, 4 k-points) on 16 vCPUs (Intel Xeon).", "Together these used 71 vCPU-hours.", "These runs were for 3 cuts of its faces together."]}}